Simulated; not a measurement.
{"formula": "BaSrIr2", "space_group": "Amm2", "property": "relaxed structure and formation energy", "method": {"name": "r²SCAN", "program": "our DFT code", "known_error": "On alloys and other crystals with few anions or none in our tests, it missed measured formation enthalpies by 0.05 eV per atom and volumes by 1.5% on average. Its competing phases and elements may have used any of our builds. Put on one zero, their energies agreed within 0.13 meV per atom in nine of ten, but about one magnetic run in fifty ended in another state."}, "notes": ["A learned potential took the relaxation's first steps, and DFT finished it. No distortion of lower symmetry was looked for, except any that an order of spins or orbitals brings, so the crystal may be unstable against one.", "The values with spin–orbit coupling rest on a further run, with no atom moved. All the others leave it out. In our tests on six compounds, our DFT code and VASP differed by 0.01 eV per atom on average in the coupling's effect on the formation energy.", "The hull is built from a list of measured and predicted phases of these elements, in the same method. Most of those were relaxed by a learned potential and then loosely by DFT, which in a few left the potential's cell as it was.", "In our tests the cohesive energies of 22 transition metals missed by 0.4 eV per atom on average, and a compound carries its elements' errors in proportion.", "The states at the Fermi level are averaged over about 0.1 eV.", "A label such as Ir1 counts that element's sites, in the structure's order.", "The formation energy is relative to bcc Ba, fcc Sr (ferromagnetic in r²SCAN, unlike the real metal; the moments lower that metal by about 8 meV per Sr atom) and fcc Ir.", "Our list of phases has no other structure of this formula, so none was compared."], "values": {"formation_energy_eV_per_atom": -0.305, "energy_above_hull_meV_per_atom": 36, "cohesive_energy_eV_per_atom": 4.82, "band_gap_eV": 0.0, "states_at_fermi_level_per_eV_per_atom": 0.42, "unenhanced_sommerfeld_coefficient_mJ_per_K2_per_mol_of_atoms": 0.99, "density_g_per_cm3": 8.57, "volume_Å3_per_atom": 29.5, "magnetic_order": "none", "formation_energy_with_spin_orbit_eV_per_atom": -0.289, "band_gap_with_spin_orbit_eV": 0.0, "states_at_fermi_level_with_spin_orbit_per_eV_per_atom": 0.44, "dimensions_of_bonding": 3, "is_polar": true, "nearest_neighbours_Å": {"Ir–Ir": 2.41, "Sr–Ir": 3.07, "Ba–Ir": 3.16}, "neighbours": {"Ba": "7 Ir (2 at 3.16, 1 at 3.29 and 4 at 3.56 Å) and 6 Sr (2 at 3.84 and 4 at 4.00 Å)", "Sr": "7 Ir (2 at 3.07, 1 at 3.43 and 4 at 3.52 Å) and 6 Ba (2 at 3.84 and 4 at 4.00 Å)", "Ir1": "2 Ir at 2.41 Å (143° apart), 3 Ba (2 at 3.16 and 1 at 3.29 Å) and 4 Sr at 3.52 Å", "Ir2": "2 Ir at 2.41 Å (143° apart), 3 Sr (2 at 3.07 and 1 at 3.43 Å) and 4 Ba at 3.56 Å"}, "lowest_mixture_of_other_formulas": [{"formula": "SrIr", "space_group": "P6_3/mmc", "share_of_atoms": 0.5, "formation_energy_eV_per_atom": -0.361, "structure_is_by_analogy": true}, {"formula": "Ba8Ir7", "space_group": "P-6m2", "share_of_atoms": 0.417, "formation_energy_eV_per_atom": -0.312, "structure_is_from": "our own calculations"}, {"formula": "BaIr2", "space_group": "P4_332", "share_of_atoms": 0.083, "formation_energy_eV_per_atom": -0.362, "structure_is_by_analogy": true}], "energy_above_that_mixture_meV_per_atom": 36}, "structure": {"cell": {"a": 4.562, "b": 4.89, "c": 10.582}, "sites": [["Ba", "2a", 0, 0, 0], ["Sr", "2b", 0.5, 0, 0.2925], ["Ir", "2a", 0, 0, 0.6891], ["Ir", "2b", 0.5, 0, 0.6167]], "relaxed_in": "r²SCAN", "before_relaxation": {"source": "a calculated one from the Alexandria database", "space_group": "Amm2", "cell": {"a": 4.59, "b": 4.905, "c": 10.707}, "sites": [["Ba", "2a", 0, 0, 0], ["Sr", "2b", 0.5, 0, 0.2922], ["Ir", "2a", 0, 0, 0.6903], ["Ir", "2b", 0.5, 0, 0.6164]]}}, "notes_on_the_results": {"notes": ["The relaxed crystal is itself among the listed phases, one from Alexandria.", "No lower state came from starting with parallel spins."]}, "run_times": {"relaxation_and_ground_state": ["The learned potential PET-MAD, first guess at the structure, which DFT may not use (4 atoms): 11 s on 4 vCPUs (Intel Xeon).", "Our DFT code, r²SCAN single point, 4 runs (4 atoms): from 9 s (256 k-points, light settings) to 15 s (256 k-points, spin-polarised, light settings) on 4 vCPUs (AMD EPYC), summing to 49 s.", "Our DFT code, r²SCAN relaxation (4 atoms, 320 k-points, 7 steps): 24 s on 4 vCPUs (AMD EPYC).", "Our DFT code, r²SCAN relaxation (4 atoms, 2,000 k-points, 6 steps): 24 s on 16 vCPUs (AMD EPYC).", "Our DFT code, r²SCAN single point with band energies (4 atoms, 420 k-points, bands at 304 k-points): 22 s on 4 vCPUs (AMD EPYC).", "Our DFT code, r²SCAN single point with density of states (4 atoms, 1,296 k-points): 52 s on 4 vCPUs (AMD EPYC).", "Our DFT code, r²SCAN+SOC single point with density of states (4 atoms, 1,296 k-points): 42 s on 16 vCPUs (Intel Xeon).", "Together these used 28 vCPU-minutes."]}}